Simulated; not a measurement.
{"formula": "CrZn6", "space_group": "Fm-3m", "property": "Bader charges", "method": {"name": "r²SCAN, with Bader's analysis of the density", "program": "our DFT code", "known_error": "In our tests on over 100 crystals, our DFT code's and VASP's mean charges of an element differed by 0.01 e in the median, and by about 0.3 e at most, in perchlorates, where our DFT code's match a calculation with all the electrons."}, "notes": ["A Bader charge is not an oxidation state: in a salt it's usually smaller, and in an alloy it also counts how the atoms share the space.", "Our own script averages the atoms' charges, and gives any maximum of the density on a bond between two like atoms of a non-metal or metalloid to those atoms.", "Electrons between the atoms, as in an electride, count as an atom's unless the density has a maximum there.", "The remaining notes are on the crystal's structure and ground state.", "r²SCAN puts the magnetic metals Cr, Fe and Co too low in energy beside many of their compounds, so one that has been made can seem unstable, most of all where that element is among its competing phases.", "r²SCAN can give a metal moments that are too large, or that the real one lacks, and can choose the wrong order."], "caution": "The crystal's structure or ground state is in some doubt; see the notes after the results.", "structure": {"cell": {"a": 7.535}, "sites": [["Cr", "4a", 0, 0, 0], ["Zn", "24d", 0, 0.25, 0.25]], "relaxed_in": "r²SCAN", "starting_structure": "a guess, made by putting other elements into another crystal's structure, and relaxing or resizing it with learned potentials"}, "values": {"mean_charges_e": {"Cr": 0.5, "Zn": -0.08}, "mean_basin_volumes_Å3": {"Cr": 12.4, "Zn": 15.8}}, "ground_state": {"method": "r²SCAN", "program": "our DFT code", "energy_above_hull_meV_per_atom": 62, "magnetic_order": "antiferromagnetic"}, "notes_on_the_results": {"notes": ["The remaining notes are on the crystal's structure and ground state.", "In its magnetic order, a distortion strains the crystal by up to 0.3%, which is averaged out in the structure that is given."]}, "run_times": {"this_property": ["Our DFT code, r²SCAN single point with Bader charges (14 atoms, 400 k-points, spin-polarised): 20 s on 16 vCPUs (AMD EPYC)."]}}